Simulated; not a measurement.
{"formula": "KPuBr6", "space_group": "R-3", "property": "band gap", "method": {"name": "HSE06, without phonons or spin–orbit coupling", "program": "dft", "known_error": "We have no test on such magnets, and in our tests on four magnetic dioxides of actinides HSE06 missed the measured gap by 0.3 eV on average."}, "notes": ["Whether the gap is direct is judged in the zone of the magnetic cell, which is twice as large as the crystal's primitive cell and folds its bands.", "Spin–orbit coupling, which is left out, splits a partly filled f shell, and may change this gap markedly.", "The remaining notes are on the crystal's structure and ground state.", "A partly filled 5f shell has several states in r²SCAN, and a calculation can end in one that is up to 0.1 eV per atom above the lowest, with another gap and another ranking of the magnetic orders.", "r²SCAN puts the filled 5f levels of plutonium too high and the empty ones too low, so the real gap may be much wider than r²SCAN's, as it was by 1.5 to 2 eV in our tests of three dioxides.", "r²SCAN+rVV10 can choose the wrong magnetic order, or give one to a crystal that really has none."], "caution": "The crystal's structure or ground state is in some doubt; see the notes after the results.", "values": {"band_gap_eV": 1.5, "gap_type": "direct", "least_direct_gap_eV": 1.5, "band_gap_with_spin_orbit_eV": null}, "structure": {"cell": {"a": 7.091, "c": 19.632}, "sites": [["K", "3a", 0, 0, 0], ["Pu", "3b", 0, 0, 0.5], ["Br", "18f", -0.002, 0.3907, 0.0887]], "relaxed_in": "r²SCAN+rVV10", "starting_structure": "a calculated one from the Alexandria database"}, "ground_state": {"method": "r²SCAN+rVV10", "program": "dft", "energy_above_hull_meV_per_atom": 89, "band_gap_eV": 0.85, "band_gap_with_spin_orbit_eV": 0.88, "magnetic_order": "antiferromagnetic"}, "notes_on_the_results": {"notes": ["HSE06 with spin–orbit coupling isn't set up here for magnets. The change that the coupling makes in r²SCAN+rVV10 would leave a gap of 1.53 eV, but what it does to this partly filled shell there needn't hold in HSE06.", "The remaining notes are on the crystal's structure and ground state.", "The ground state's moments on plutonium are the spins alone, without the orbital moments that spin–orbit coupling brings. The real moments on plutonium, and their order, may be quite different, or they may vanish."]}, "run_times": {"this_property": ["HSE06 single point with band energies, 2 runs (16 atoms, 18 k-points, bands at 8 k-points, spin-polarised): 15 to 22 min each on 32 vCPUs.", "PBEsol+U single point, 2 runs (16 atoms, 4 k-points, spin-polarised): 8 to 10 s each on 4 vCPUs (AMD EPYC).", "PBEsol+U search for the lowest filling of the orbitals (16 atoms, 4 k-points, spin-polarised, light settings): 65 s on 4 vCPUs (AMD EPYC).", "Together these used 20 vCPU-hours."]}}